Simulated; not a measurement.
{"formula": "Ag2Al2TeS3", "space_group": "C2", "property": "point defect", "of": {"defect": "Si on Al's site"}, "method": {"name": "HSE06 supercell at one k-point, with the atoms held where r²SCAN left them after a search in PBEsol, and corrected for its size", "program": "VASP 6.6.1, with our DFT code for the band gap and the permittivities, and pydefect 0.10.1 for the correction"}, "notes": ["Charges from +1 to −1 were calculated, in a supercell of 48 atoms whose images lie 10.7 Å apart. There, at one mean-value k-point, away from Γ, VASP relaxed twelve defect structures with PBEsol, and then, with r²SCAN, the best at each charge that the defect held. A relaxation stops, often at its first step in the second functional, once it is predicted to gain under 4 meV more in the first or 8 meV in the second, and that gain is counted. One that runs out of steps may have up to 50 meV left. The size correction (after Kumagai and Oba) uses a static permittivity of 8.0 to 8.7 by axis.", "Only the nearest neighbours are listed, so longer bonds may be left out.", "The remaining notes are on the crystal's structure and ground state.", "r²SCAN puts Cu's and Ag's filled d levels too high, so such a compound's gap is typically 0.6 to 1.1 eV too narrow, and can close."], "caution": "Some of these results are doubtful; see the notes after them.", "values": {"host_band_gap_eV": 2.6, "stable_charges": null, "transition_levels": [{"charges": "+1/-1", "above_valence_band_eV": null, "below_conduction_band_eV": null}]}, "structure": {"cell": {"a": 12.043, "b": 5.796, "c": 6.028, "beta": 117.45}, "sites": [["Ag", "4c", 0.1412, 0, 0.8708], ["Al", "4c", 0.1313, 0.544, 0.3967], ["Te", "2a", 0, 0.3008, 0], ["S", "2b", 0, 0.7446, 0.5], ["S", "4c", 0.2496, 0.2874, 0.6989]], "relaxed_in": "r²SCAN", "starting_structure": "a calculated one from the Open Quantum Materials Database"}, "ground_state": {"method": "r²SCAN", "program": "our DFT code", "energy_above_hull_meV_per_atom": 49, "magnetic_order": "none"}, "notes_on_the_results": {"notes": ["VASP then ran HSE06 on four of the defect's structures and on the perfect cell, with the atoms held. Those are the states that were stable in r²SCAN or might become so, and the hybrid hasn't tested any other charge. The valence-band top is the perfect cell's highest level, moved by r²SCAN's step from its k-point to the true top, and the gap of 2.6 eV is HSE06's by our DFT code. These values leave out spin–orbit coupling, which narrows the ground state's gap by 0.05 eV.", "As the Fermi level rises through the gap, the defect's charge seems to go from +1 to −1. (+1/−1) isn't settled: at a charge of 0, the study in r²SCAN, with self-interaction taken out, traps its electron, and the hybrid binds it less than that study does, and by under 0.6 eV if at all, on a structure from that study. Whatever that state's energy, the charges +1 and −1 cross 2.21 eV above the valence-band top and 0.39 eV below the conduction-band bottom, so the donor level is at least that deep. The charge of −1 may not be stable at all, since the state at a charge of 0 may lie lower.", "Counting from the valence-band top, the study from r²SCAN's energies, in the same gap, has (+1/−1) at 2.15 eV.", "At a charge of +1, it has 3 S at 2.16 Å and 1 Te at 2.52 Å, where Al had 3 S at 2.27 Å and 1 Te at 2.59 Å. At a charge of −1, it has 2 S at 2.16 to 2.26 Å, 1 Ag at 2.40 Å and 1 Te at 2.62 Å, where Al had 3 S at 2.27 Å and 1 Te at 2.59 Å (of which 1 S is now 3.74 Å away), and lies 1.5 Å off the site, and one S atom has moved 0.7 Å off its site.", "These further numbers aren't settled. A state at a charge of 0 isn't counted, since a carrier is bound less than in r²SCAN with its self-interaction taken out. If it is counted, then by HSE06's own states, at +1, 0 and −1, the metastable (+1/0) lies 0.03 eV below the conduction-band bottom.", "HSE06 often makes so wide a gap too narrow, by a few tenths of an eV or, in the widest, by over 2 eV, so levels may lie further from one edge or both than is given, and one just inside the true gap may be missed."], "on_the_method": {"known_error": "Twenty donors' levels were 0.13 eV from measured ones on average, but the eight deeper than 0.1 eV were 0.3 off and the worst 1.2."}}, "run_times": {"this_property": ["Our DFT code, r²SCAN single point (8 atoms, 60 k-points): 9 s on 4 vCPUs (AMD EPYC).", "Our DFT code, HSE06 single point with band energies (8 atoms, 60 k-points, bands at 3 k-points): 64 s on 16 vCPUs (AMD EPYC).", "Our DFT code, r²SCAN single point with band energies (8 atoms, 5×5×5 k-mesh, bands at 4 k-points): 18 s on 4 vCPUs (AMD EPYC).", "Our DFT code, r²SCAN DFPT Γ-point phonons, permittivity and Born charges with their ground state (8 atoms, 96 k-points, further k-points of its own for the field's response): 30 s on 16 vCPUs (AMD EPYC).", "pydefect, finite-size charge corrections, 21 runs: 2 to 4 s each on 4 vCPUs (AMD EPYC), summing to 51 s.", "Its runs, timed or not, include those on the perfect crystal, and the semilocal search for the defect's structures."]}}